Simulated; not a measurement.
{"formula": "Ta3Al2C", "space_group": "P4_132", "property": "pair of antisites", "of": {"defect": "Al and Ta on each other's sites", "charge": 0}, "method": {"name": "r²SCAN supercell, relaxed in a fixed cell", "program": "dft", "known_error": "It wasn't checked against measurement; in seven tests a larger cell changed it by up to 0.34 eV, and may change it by more where the two atoms aren't neighbours or leave their sites."}, "notes": ["Two nearby atoms of unlike elements, from among Al and Ta, were exchanged in a supercell of 48 atoms that repeats every 10.0 Å, and all atoms were relaxed in the fixed cell.", "The values leave out spin–orbit coupling."], "values": {"energy_to_exchange_two_nearby_atoms_eV": 2.68}, "structure": {"cell": {"a": 7.059}, "sites": [["Ta", "12d", 0.125, 0.2049, 0.4549], ["Al", "8c", 0.0704, 0.0704, 0.0704], ["C", "4a", 0.375, 0.375, 0.375]], "relaxed_in": "r²SCAN", "starting_structure": "a calculated one from the Materials Project"}, "ground_state": {"method": "r²SCAN", "program": "dft", "energy_above_hull_meV_per_atom": 0, "magnetic_order": "none"}, "notes_on_the_results": {"notes": ["The cheapest pair is Al–Ta (2.90 Å), whose exchange takes 2.68 eV.", "The mean distance to the atoms that were nearest to each site goes from 2.76 to 2.74 Å with Ta on Al's site (4 Al and 2 Ta, which end at 2.64 to 2.84 Å) and from 2.21 to 2.20 Å with Al on Ta's site (2 C).", "A learned potential (PET-OMat) gave DFT its first guesses, and found no other low minimum by pushing the atoms around this pair, leaving aside any in which it goes back. Also relaxed: Al–Ta (2.93 Å), 0.13 eV higher; Al–Ta (3.01 Å), 0.23 eV higher."]}, "run_times": {"this_property": ["The learned potential PET-OMat, relaxations of a supercell with an antisite pair (48 atoms, 3 defect positions): 23 s on 16 vCPUs (AMD EPYC).", "r²SCAN relaxation in a fixed cell, 4 runs (48 atoms, 3×3×3 k-mesh): from 29 s (4 steps) to 59 s (5 steps) on 16 vCPUs (AMD EPYC), summing to 3.0 min.", "r²SCAN single point, 9 runs: from 13 s (24 atoms, 432 k-points) to 2.2 min (48 atoms, 6×6×6 k-mesh) on 16 vCPUs (AMD EPYC), summing to 10 min.", "r²SCAN single point (24 atoms, 54 k-points): 13 s on 4 vCPUs (AMD EPYC).", "Together these used 3.7 vCPU-hours.", "Its runs, timed or not, include those on the perfect crystal."]}}